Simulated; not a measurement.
{"formula": "Ca(NH2)2", "space_group": "P2_1/c", "property": "spin–orbit splittings at the band edges", "method": {"name": "r²SCAN with spin–orbit coupling", "program": "dft", "known_error": "In our tests on 11 semiconductors with no atom heavier than tellurium, r²SCAN's split-off energies were typically 5% under the measured ones (in Carrier and Wei, arXiv:cond-mat/0403409), while its gaps are usually too narrow, and its spin splittings have had only one test against measurement (Sakano et al., arXiv:1205.3005)."}, "notes": ["The bands, and so the gap, were made self-consistent with spin–orbit coupling, with no atom moved.", "The crystal has an inversion, which with time reversal keeps every level twofold, so no band's spins are split.", "Coordinates of k are in the reciprocal axes of the conventional cell.", "The remaining notes are on the crystal's structure and ground state.", "The gap in r²SCAN is typically 20 to 30% too narrow, by our tests."], "values": {"r²SCAN_gap_without_the_coupling_eV": 3.21, "r²SCAN_gap_with_the_coupling_eV": 3.21, "valence_top_at": "zone-boundary point k = (0.5, 0, −0.5)", "conduction_bottom_at": "Γ", "valence_spin_splitting_meV": 0, "valence_spin_splitting_coefficient_α_eV_Å": 0, "conduction_spin_splitting_meV": 0, "conduction_spin_splitting_coefficient_α_eV_Å": 0}, "structure": {"cell": {"a": 6.344, "b": 7.196, "c": 6.263, "beta": 110.01}, "sites": [["Ca", "4e", 0.2501, 0.122, 0.0024], ["N", "4e", 0.0045, 0.643, 0.2778], ["N", "4e", 0.4729, 0.1144, 0.7512], ["H", "4e", 0.0396, 0.5922, 0.1415], ["H", "4e", 0.1266, 0.7407, 0.3429], ["H", "4e", 0.3909, 0.6838, 0.7603], ["H", "4e", 0.4279, 0.0275, 0.6139]], "relaxed_in": "r²SCAN", "starting_structure": "a calculated one from the Materials Project"}, "ground_state": {"method": "r²SCAN", "program": "dft", "energy_above_hull_meV_per_atom": 0, "magnetic_order": "none"}, "notes_on_the_results": {"notes": ["Without the coupling, neither edge is a threefold level that lies clear of the other bands, so no split-off energy is given."]}, "run_times": {"this_property": ["r²SCAN+SOC single point with band energies (28 atoms, 40 k-points, with a search for the band edges over many further k-points): 12 s on 16 vCPUs (AMD EPYC)."]}}